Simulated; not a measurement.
{"formula": "CsTl5Br6", "space_group": "C2/m", "property": "effective masses", "method": {"name": "r²SCAN+rVV10 without spin–orbit coupling or phonons, as the bare bands' conductivity masses, averaged over each edge's carriers at 300 K", "program": "The DFT code and BoltzTraP2 26.3.1", "known_error": "Without spin–orbit coupling, masses in compounds of Tl, Pb, Bi, Po or At can be far off, and in our tests on two lead chalcogenides were about four times the measured ones or more."}, "notes": ["A carrier's mass is the harmonic mean over directions.", "The distance to the next band is the least at one k-point, among the states within 0.1 eV of the edge.", "Spin–orbit coupling on its heavy atoms can change the masses markedly.", "Coordinates of k are in the reciprocal axes of the conventional cell.", "The remaining notes are on the crystal's structure and ground state.", "Without spin–orbit coupling, the gap in r²SCAN+rVV10 of a halide of Tl or Pb is typically about 10% too narrow.", "With spin–orbit coupling a gap in r²SCAN+rVV10 is usually too narrow, so it needn't be nearer the real one than the gap without."], "structure": {"cell": {"a": 8.245, "b": 14.091, "c": 8.209, "beta": 109.13}, "sites": [["Cs", "2a", 0, 0, 0], ["Tl", "2d", 0, 0.5, 0.5], ["Tl", "4g", 0, 0.3306, 0], ["Tl", "4h", 0, 0.1604, 0.5], ["Br", "4i", 0.2725, 0, 0.7551], ["Br", "8j", 0.2358, 0.3249, 0.7364]], "relaxed_in": "r²SCAN+rVV10", "starting_structure": "a calculated one from the Alexandria database"}, "values": {"electron_mass_mₑ": 0.47, "electron_masses_by_direction_mₑ": {"at 13° from c": 0.41, "along b": 0.48, "at 13° from the normal to the bc plane": 0.55}, "electron_density_of_states_mass_mₑ": 0.55, "effective_density_of_conduction_states_at_300_K_per_cm3": 1e+19, "conduction_bottom_at": "zone-boundary point k = (0, 1, 0)", "distance_to_the_next_conduction_band_eV": 0.53, "hole_mass_mₑ": 0.9, "hole_masses_by_direction_mₑ": {"at 10° from [101]": 0.65, "at 10° from [10−1]": 0.9, "along b": 1.4}, "hole_density_of_states_mass_mₑ": 1.3, "effective_density_of_valence_states_at_300_K_per_cm3": 3.9e+19, "valence_top_at": "Γ", "distance_to_the_next_valence_band_eV": 0.27}, "ground_state": {"method": "r²SCAN+rVV10", "program": "dft", "energy_above_hull_meV_per_atom": 41, "magnetic_order": "none"}, "run_times": {"this_property": ["r²SCAN+rVV10 single point with band energies, 6 runs (12 atoms, 3×3×3 k-mesh): from 8 s (bands at 32 k-points) to 44 s (bands at 320 k-points) on 16 vCPUs (Intel Xeon), summing to 2.4 min.", "BoltzTraP2, band interpolation and Boltzmann transport (12 atoms, 4 bands, 561 irreducible k-points): 15 s on 4 vCPUs (AMD EPYC).", "Together these used 39 vCPU-minutes."]}}